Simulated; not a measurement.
{"formula": "Cr3CoB3", "space_group": "Cmcm", "property": "magnetocrystalline anisotropy and orbital moments", "method": {"name": "r²SCAN with spin–orbit coupling, in the projected form, by second variation, summed by tetrahedra, without the spins' canting", "program": "dft", "known_error": "On 20 ferromagnetic metals in our tests, given their measured structures and orders, it had the measured easy direction for 16 and the anisotropy constant within a factor of two for 10, but another order can reverse its sign. r²SCAN has no unique form for spins that can tilt. On 60 random magnets with small cells, in the DFT code but with smearing, older PAW data and coarser k-meshes, the spin–orbit part in its multicollinear form, which we trust less, differed from the projected form's by a median of 21%, and had the other sign for 6."}, "notes": ["The anisotropy is for 0 K, and includes the dipolar energy. We haven't tested the orbital moments against measurements.", "The remaining notes are on the crystal's structure and ground state.", "r²SCAN puts the magnetic metals Cr, Fe and Co too low in energy beside many of their compounds, so one that has been made can seem unstable, most of all where that element is among its competing phases.", "r²SCAN can give a metal moments that are too large, or that the real one lacks, and can choose the wrong order."], "values": {"anisotropy_constant_MJ_per_m3": 0.32, "anisotropy_energy_meV_per_magnetic_atom": 0.041, "easy_axis": "a", "hard_axis": "c", "direction_is_clear_of_the_k_point_error": true, "orbital_moments_μB": {"spins along a": {"Cr2": -0.003}, "spins along b": {"Cr2": 0.0}}}, "structure": {"cell": {"a": 2.973, "b": 7.964, "c": 10.256}, "sites": [["Cr", "4c", 0, 0.0027, 0.25], ["Cr", "8f", 0, 0.2912, 0.1105], ["Co", "4a", 0, 0, 0], ["B", "4c", 0, 0.7144, 0.25], ["B", "8f", 0, 0.4089, 0.6065]], "relaxed_in": "r²SCAN", "starting_structure": "a guess, made by putting other elements into another crystal's structure, and relaxing or resizing it with learned potentials"}, "ground_state": {"method": "r²SCAN", "program": "dft", "energy_above_hull_meV_per_atom": 53, "magnetic_order": "antiferromagnetic"}, "notes_on_the_results": {"notes": ["In the calculated order, spins are opposed in all of the Cr1–Cr2 pairs at 2.66 Å and in all at 2.71 Å. An element's sites are numbered as they come in the structure. The real crystal's pattern can be another.", "Spin–orbit coupling is added to the collinear state by second variation. In r²SCAN the spin moments within atomic spheres are Cr1 ±1.12, Cr2 ±1.25 μB.", "The easiest direction is a. Spins along b cost 0.041 meV per magnetic atom more, and along c, the hardest, 0.091. The barrier between the first two is K = 0.324 MJ/m³, to within about 0.066 from the k-points and how they are summed.", "In meV per magnetic atom, the energy along b less that along a is made of +0.0278 from spin–orbit coupling in second variation with smearing, +0.0039 from removing the smearing and +0.0093 from the dipolar fields between the atoms (without a sample's shape). Half the change in each element's spin–orbit energy is Cr +0.0139, Co +0.0142, B +0.0001. That splits what two elements cause together equally between them, and would add up to the first part if second order were exact.", "Orbital moments are means over a site's atoms, projected on orthogonalised (Löwdin) atomic orbitals, in second variation, and positive where parallel to the atom's spin.", "The dipolar part is summed over the spin density of the run without spin–orbit coupling. It leaves out each atom's field on itself, taking an atom to be all the points that lie nearest to it. With touching spheres as the atoms, it would be +0.0086 meV per magnetic atom, in place of +0.0093.", "In its projected form, r²SCAN sees the spin density only along the direction that is being tested, so a tilt of the spins away from that direction has no exchange field. Symmetry lets the spins cant when they lie along some of these directions. The projected form leaves out the energy of that canting, which can exceed the whole anisotropy, and reverse its sign.", "The finest k-mesh has 2,400 points. The directions' energies are summed on it by tetrahedra, which have no smearing but converge more slowly with the k-mesh. The density, the spin and orbital moments and the elements' shares have a Gaussian smearing of 0.1 eV. The PAW data and the cutoff, of 561 eV, are the defaults of the DFT code."]}, "run_times": {"this_property": ["r²SCAN single point (14 atoms, 300 k-points, spin-polarised): 68 s on 4 vCPUs (Intel Xeon).", "NumPy and SciPy, dipolar sum over the spin density: 7 s on 4 vCPUs (Intel Xeon).", "r²SCAN single point with force-theorem magnetic anisotropy, continued from the converged state (14 atoms, 300 k-points, 2,400-point k-mesh for the non-self-consistent bands, spin-polarised): 8.8 min on 4 vCPUs (Intel Xeon).", "Together these used 40 vCPU-minutes."]}}